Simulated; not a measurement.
{"fragment": "Ni(CH3N(CH3)CH2C(CH3)O)", "formula": "NiC5H11NO", "face": "NiSi(010)", "about": "Part of a network of reactions for the thermal atomic layer deposition of NiSi on itself. The slab was cut from the crystal at rev-vdW-DF2's lattice (a = 5.156, b = 3.364, c = 5.600 Å), and is 6.7 Å thick, with its lowest 40% of atoms held and Ni and Si outermost. In rev-vdW-DF2 its surface energy is 16% above that of the lowest face that was tried, (111), at chemical potentials midway between those of the film's equilibria with its two neighbouring solids. In rev-vdW-DF2's tests of this slab with Cl, CO and an adatom, a finer k-mesh than the energies' moved an energy of adsorption by up to 0.01 eV (0.9%), a wider cell (where the site was the same) by 0.05 eV (3.9%), and more held layers by 0.03 eV (2.3%), where the percentages are of those energies' mean size. Large adsorbates in the wide cell also shift the top atoms sideways, by up to 0.5 Å, which those tests don't cover. ", "method": "Plane-wave PAW DFT. rev-vdW-DF2 made the structures and vibrations, from starts that learned potentials proposed, and r²SCAN+rVV10, optB88-vdW and RPBE are single points on those structures. optB88-vdW is close kin to rev-vdW-DF2, so their agreement shows little, and RPBE has no dispersion, so it binds large fragments too weakly. A star marks what is adsorbed. Each fragment is alone in its cell on a clean face, where a film that grows is crowded and rough. Energies are electronic, with no zero-point energy unless they say so. The slab is Ni40Si40, with its lowest 32 atoms held, in a cell of 1.16 nm² by 25 Å, with a dipole correction. Its k-mesh is 2×2 shifted for structures and 3×3 shifted for energies, which are extrapolated from a Gaussian smearing of 0.2 eV. Each energy had a search for lower electronic states. rev-vdW-DF2's also tested for a magnet, and the other methods have spin only where it found one. Free molecules and solids were relaxed in rev-vdW-DF2 too, in cells and meshes of their own, and each method has one cutoff for them and the slab. Atoms count as bonded within 1.22 times the sum of their covalent radii plus 0.1 Å, and hollows of different stacking aren't told apart. Wavenumbers are with the slab held still, so by the reduced mass the stretch of a bond to one of its atoms is too low, by up to about half where that atom is much the lighter.", "search": "The learned potential PET-MAD relaxed 112 starts, which were made by docking it at random sites. It then tried 96 changes to the lowest. Another learned potential relaxed 144 more starts. DFT relaxed 3 of the proposed structures.", "known_errors": ["Against 9 binding energies of H, O and small molecules on Ru, Rh and Ir, derived from measurements, the mean absolute error was 0.33 eV (29% of the mean size) in rev-vdW-DF2, 0.49 (43%) in r²SCAN+rVV10, 0.33 (29%) in optB88-vdW and 0.29 (25%) in RPBE. In rev-vdW-DF2, all of them were too strong. RPBE's error is mostly that of NH₃ and two alkanes, which it binds too weakly or not at all. In rev-vdW-DF2, 7 differences between them of over 0.2 eV (0.61 on average) were 25% off, and 100% had the right sign. So rev-vdW-DF2 missed our pass mark (0.2 eV and 25%, with differences under 50% off and 85% right in sign). Trends between faces are barely tested. No measured case had a halogen, a precursor or a large ligand, or was on Mo or a compound.", "In all 26 whole reactions that were checked against tabulated enthalpies (of metal halides, carbonyls and RuO₄), all four methods put the way from the gaseous precursor to the film too far uphill, by a mean 1.6 to 1.9 eV a molecule (47% to 57% of the mean size). Their spread doesn't show this error, and how it's shared among the steps is unknown.", "A random 75 early fragments were searched again, about three times as hard and from another seed. In rev-vdW-DF2 that found a state over 0.1 eV lower (3% of a mean formation energy) in 6 of them, by at most 0.8 eV. The larger ones among them had had about 50 to 65 starts on PET-MAD, where later ones have 112."], "first_starts_that_became_something_else_on_PET-MAD": {"Ni* + CH3N(CH3)CH2C(CH3)O*": 1}, "formation_energy_eV": {"reaction": "Ni(solid) + 5 CH4(g) + H2O(g) + NH3(g) → Ni(CH3N(CH3)CH2C(CH3)O)* + 7 H2(g)", "rev-vdW-DF2": 2.29, "r²SCAN+rVV10": 2.52, "optB88-vdW": 2.18, "RPBE": 4.89, "range": "2.71 eV, 91% of their mean size (0.34 eV without RPBE)", "signs": "agree"}, "in_rev-vdW-DF2": {"bonded": "Ni to 4 Ni and 3 Si; C to 1 Si; O to 1 Si", "bonds_to_the_slab_Å": {"Ni1–Si(s)": [2.16, 2.25, 2.42], "Ni1–Ni(s)": [2.49, 2.59, 2.65, 2.68], "C6–Si(s)": [2.02], "O7–Si(s)": [1.68]}, "own_bonds_Å": {"C2–C6": 1.52, "C6–O7": 1.44, "C6–C8": 1.53, "Ni1–N11": 2.07, "C8–N11": 1.49, "N11–C12": 1.49, "N11–C16": 1.49}, "bader_charge_e": -1.43, "bader_charges_e": {"Ni1": -0.17, "C2": 0.02, "C6": -0.04, "O7": -1.32, "C8": 0.29, "N11": -0.92, "C12": 0.29, "C16": 0.28}, "work_function_eV": {"clean": 5.01, "with_it": 3.96}, "d_band_centre_of_the_bonded_atoms_when_clean_eV": -2.02, "largest_move_of_a_slab_atom_Å": 0.61, "poses_and_their_eV_above_it_on_the_structures_mesh": [["Ni to 4 Ni and 3 Si; C to 1 Si; O to 1 Si", 0.0], ["Ni to 4 Ni and 3 Si; C to 1 Si; O to 1 Si", 0.07], ["Ni to 4 Ni and 3 Si; C to 1 Ni and 1 Si; O to 1 Si", 0.53]], "structure_Å": "Ni1 0.00 0.00 0.53; C2 2.55 -3.03 2.62; H3 2.19 -3.54 3.53; H4 2.90 -3.83 1.93; H5 3.42 -2.40 2.86; C6 1.42 -2.22 1.99; O7 0.35 -3.14 1.67; C8 0.96 -1.20 3.03; H9 0.63 -1.71 3.95; H10 1.84 -0.58 3.27; N11 -0.13 -0.28 2.57; C12 0.04 1.02 3.27; H13 -0.79 1.69 2.99; H14 0.99 1.48 2.96; H15 0.03 0.88 4.36; C16 -1.45 -0.83 2.99; H17 -2.24 -0.16 2.65; H18 -1.48 -0.92 4.09; H19 -1.60 -1.82 2.55; Si(s) -1.08 0.00 -1.65; Ni(s) 1.07 0.90 -1.65; Ni(s) 0.47 -1.68 -1.46; Si(s) 1.95 -1.12 0.39; Si(s) -0.17 2.09 -0.01; Ni(s) -2.38 1.02 -0.16; Ni(s) -1.87 -1.51 -0.12; Si(s) -0.36 -3.19 0.15"}, "run_times": ["a search for a fragment's poses with the learned potential PET-MAD (99 atoms): 972 s on 16 vCPUs (AMD EPYC).", "relaxations with a learned potential, and not DFT (99 atoms): 37 s on one shared H100.", "rev-vdW-DF2 relaxation of a slab, 4 runs (80 to 99 atoms): 40 to 381 s each on 16 vCPUs (AMD EPYC, Intel Xeon).", "rev-vdW-DF2 single point on a slab, with a search for lower electronic states, 3 runs (80 to 99 atoms): 38 to 545 s each on 16 vCPUs (AMD EPYC, Intel Xeon).", "r²SCAN+rVV10 single point on a slab, with a search for lower electronic states, 2 runs (80 to 99 atoms): 216 to 477 s each on 16 vCPUs (Intel Xeon).", "optB88-vdW single point on a slab, with a search for lower electronic states, 2 runs (80 to 99 atoms): 35 to 57 s each on 16 vCPUs (AMD EPYC).", "RPBE single point on a slab, with a search for lower electronic states, 2 runs (80 to 99 atoms): 28 to 93 s each on 16 vCPUs (AMD EPYC, Intel Xeon).", "rev-vdW-DF2 force constants of an adsorbate by finite differences in the DFT code, 4 runs (99 atoms): 522 to 1,298 s each on 16 vCPUs (AMD EPYC, Intel Xeon)."]}